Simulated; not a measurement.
{"formula": "BaLa2MgRu", "space_group": "P4/mmm", "property": "optical response and colour of a metal", "method": {"name": "r²SCAN", "program": "dft", "known_error": "In our tests on 21 metals, its reflectance near 633 nm missed the measured one by 4 percentage points in the median, but by 19 to 28 in copper, TiN and AuAl₂, and in an earlier test by 38 in VN."}, "notes": ["The spectrum is that of independent particles, without local fields or spin–orbit coupling. The free electrons' damping isn't calculated, but taken as 0.1 eV. The transitions between bands are smeared by 0.1 eV, and their lifetimes, which would smooth peaks and dips, are left out.", "A reflectance is a flat surface's at normal incidence, and the colour is that of its mirror reflection in daylight. They and ε are means over polarisations. The film is free-standing and has that mean ε, and the sunlight is AM1.5G. The sphere is far smaller than the wavelength, and a value for a range is a mean over photon energy.", "r²SCAN misplaces the f levels of La, so the transitions from or to them are unreliable.", "The lowest plasmon is taken as the first energy at which ε₁ rises through zero with an ε₂ under 2, or under 5 if that zero is sharp. The strongest peak of energy loss can lie far higher. Over 8 eV ε₁ often grazes zero, so the plasmon can be many eV wide, and another zero could have counted. Its energy hasn't been tested against measurement."], "structure": {"cell": {"a": 5.46, "c": 5.666}, "sites": [["Ba", "1a", 0, 0, 0], ["La", "2e", 0, 0.5, 0.5], ["Mg", "1c", 0.5, 0.5, 0], ["Ru", "1d", 0.5, 0.5, 0.5]], "relaxed_in": "r²SCAN", "starting_structure": "a calculated one from the Alexandria database"}, "values": {"unscreened_plasma_energy_of_free_electrons_eV": 3.15, "least_unscreened_plasma_energy_over_polarisations_eV": 2.8, "polarisation_of_plasmon_and_onset": "along c", "lowest_plasmon_eV": 8.64, "interband_onset_eV": null, "reflectance_percent": {"450 nm": 48, "550 nm": 54, "633 nm": 56, "650 nm": 58}, "permittivity_at_633_nm": {"ε1": -4.3, "ε2": 15}, "interband_ε2": {"0.5 eV": 54, "0.75 eV": 38, "1 eV": 31, "1.25 eV": 25, "1.5 eV": 21, "2 eV": 15, "3 eV": 9.6, "5 eV": 5.4}, "plasmonic_quality_−ε1/ε2_at_633_nm": 0.28, "colour_CIELAB": {"L*": 78, "a*": 0, "b*": 6, "C*": 6}, "sunlight_absorbed_by_an_opaque_piece_percent": 42, "daylight_through_a_10_nm_film_percent": 31, "width_of_hyperbolic_range_eV": 0.0, "absorption_of_a_small_sphere_in_water_um2_per_um3": {"400 to 700 nm": 24, "700 to 1350 nm": 5.8}, "mean_interband_ε2_from_800_to_2500_nm": 32}, "ground_state": {"method": "r²SCAN", "program": "dft", "energy_above_hull_meV_per_atom": 65, "magnetic_order": "none"}, "notes_on_the_results": {"notes": ["The free electrons' plasma energy is 3.15 eV (2.8 across c and 3.7 along c). The plasmon is given for light polarised along c, where the crystal conducts best. With the transitions between bands, the lowest plasmon lies at 8.64 eV, where that polarisation's ε₁ rises through zero and ε₂, with the free electrons' part, is 0.71.", "For light polarised along c, the ε₂ of the transitions between bands is already over 1 at 0.3 eV, the lowest energy that is looked at, so no onset is given. A clear window, in which it stays under 1 just above the plasmon, is looked for only where the plasmon lies under 5 eV.", "The absorption of a small sphere of it in water has no strong, clear peak between 0.5 and 5 eV, but rises to 85 μm² per μm³ by 5 eV. The sphere's plasmon needs ε₁ near −3.5 and a small ε₂.", "From 1.33 eV to 1.69 eV, ε₁ is negative for one polarisation and positive for another. But to count as hyperbolic it has to be larger in size than ε₂ in both, and no such range is 0.05 eV wide. Within that stretch it comes nearest at 1.60 eV, where ε is 3.3 + 24i across c and −12 + 13i along c."]}, "run_times": {"this_property": ["r²SCAN single point with independent-particle optics (5 atoms, 360 k-points, 180-point k-mesh for the optics, 110 bands, k·p interpolation between the k-points): 44 s on 4 vCPUs (AMD EPYC)."]}}